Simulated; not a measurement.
{"formula": "Ba3Fe2HfO8", "space_group": "P-3m1", "property": "magnetocrystalline anisotropy and orbital moments", "method": {"name": "r²SCAN with spin–orbit coupling, in the projected form, by second variation", "program": "dft", "known_error": "On insulators with first-row d³ or high-spin d⁵ ions in our tests, it missed the measured anisotropy by up to 0.35 meV per magnetic atom. On eight of those in the DFT code, second variation missed by up to 0.13 meV, which was half of that crystal's measured value, and gave the wrong sign for one with a tiny anisotropy. r²SCAN has no unique form for spins that can tilt. On 60 random magnets with small cells, in the DFT code but with older PAW data and coarser k-meshes, the spin–orbit part in its multicollinear form, which we trust less, differed from the projected form's by a median of 21%, and had the other sign for 6. In the projected form, second variation came within 10% of self-consistent runs for 56 of the 58 of those that had both."}, "notes": ["With so heavy an element, second variation can be a third off a self-consistent result.", "The anisotropy is for 0 K, and includes the dipolar energy. We haven't tested the orbital moments against measurements.", "An element's sites are numbered as they come in the structure.", "The remaining notes are on the crystal's structure and ground state.", "In our tests on oxides, the gap in r²SCAN with a U missed measured ones by 0.5 eV on average, and was about as often too wide as too narrow.", "r²SCAN+U can choose the wrong magnetic order, or give one to a crystal that really has none."], "caution": "Some of these results are doubtful; see the notes after them.", "values": {"anisotropy_constant_MJ_per_m3": -0.17, "anisotropy_energy_meV_per_magnetic_atom": -0.12, "easy_plane_at_right_angles_to": "c", "direction_is_clear_of_the_known_error": false, "orbital_moments_μB": {"spins along c": {"Fe": 0.012, "O1": -0.001}, "spins along a": {"Fe": 0.014, "O1": 0.003}}}, "structure": {"cell": {"a": 5.867, "c": 7.476}, "sites": [["Ba", "1a", 0, 0, 0], ["Ba", "2d", "1/3", "2/3", 0.3405], ["Fe", "2d", "1/3", "2/3", 0.7778], ["Hf", "1b", 0, 0, 0.5], ["O", "2d", "1/3", "2/3", 0.0169], ["O", "6i", 0.1636, 0.8364, 0.6676]], "relaxed_in": "r²SCAN+U (U = 2.5 eV on Fe)", "starting_structure": "a calculated one from the Alexandria database"}, "ground_state": {"method": "r²SCAN+U", "program": "dft", "energy_above_hull_meV_per_atom": 65, "magnetic_order": "antiferromagnetic"}, "notes_on_the_results": {"notes": ["In the calculated order, spins are opposed in all of the Fe–Fe pairs at 4.74 Å and in all at 5.36 Å. The real crystal's pattern can be another.", "Spin–orbit coupling is added to the collinear state by second variation. In r²SCAN the spin moments within atomic spheres are Fe ±3.52, O1 ±0.28, O2 ±0.15 μB. This calculation leaves out the U, so its moments and gap differ from the ground state's. Without spin–orbit coupling, and on a rough k-mesh, the gap is about 2.3 eV.", "The spins come out lying in the plane at right angles to c. Along c they cost 0.116 meV per magnetic atom more, so K = −0.167 MJ/m³, to within about 0.002 from the k-points and their smearing. In our tests on insulators semilocal functionals have missed by as much as this K, so which direction is easiest is in some doubt.", "In meV per magnetic atom, the energy along a less that along c is made of −0.111 from spin–orbit coupling in second variation and −0.005 from the dipolar fields between the atoms (without a sample's shape). Half the change in each element's spin–orbit energy is Ba +0.053, Fe −0.094, Hf −0.024, O −0.038. That splits what two elements cause together equally between them, and would add up to the first part if second order were exact.", "Orbital moments are means over a site's atoms, projected on orthogonalised (Löwdin) atomic orbitals, in second variation, and positive where parallel to the atom's spin.", "The dipolar part is summed over the spin density of the run without spin–orbit coupling. It leaves out each atom's field on itself, taking an atom to be all the points that lie nearest to it. With touching spheres as the atoms, it would be −0.023 meV per magnetic atom, in place of −0.005.", "In its projected form, r²SCAN sees the spin density only along the direction that is being tested, so a tilt of the spins away from that direction has no exchange field.", "The finest k-mesh has 384 points, with a smearing of 0.05 eV. The directions are compared by their free energies at that smearing. The PAW data and the cutoff, of 594 eV, are the defaults of the DFT code."]}, "run_times": {"this_property": ["r²SCAN single point (14 atoms, 48 k-points, spin-polarised): 16 s on 4 vCPUs (Intel Xeon).", "NumPy and SciPy, dipolar sum over the spin density: 12 s on 4 vCPUs (Intel Xeon).", "r²SCAN single point with force-theorem magnetic anisotropy, continued from the converged state (14 atoms, 48 k-points, 384-point k-mesh for the non-self-consistent bands, spin-polarised): 2.2 min on 4 vCPUs (Intel Xeon).", "Together these used 11 vCPU-minutes."]}}